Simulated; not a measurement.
{"formula": "Sr2AuSn6", "space_group": "Amm2", "property": "optical response and colour of a metal", "method": {"name": "r²SCAN", "program": "dft", "known_error": "In our tests on 21 metals, its reflectance near 633 nm missed the measured one by 4 percentage points in the median, but by 19 to 28 in copper, TiN and AuAl₂, and in an earlier test by 38 in VN."}, "notes": ["The spectrum is that of independent particles, without local fields or spin–orbit coupling. The free electrons' damping isn't calculated, but taken as 0.1 eV. The transitions between bands are smeared by 0.1 eV, and their lifetimes, which would smooth peaks and dips, are left out.", "A reflectance is a flat surface's at normal incidence, and the colour is that of its mirror reflection in daylight. They and ε are means over polarisations. The film is free-standing and has that mean ε, and the sunlight is AM1.5G. The sphere is far smaller than the wavelength, and a value for a range is a mean over photon energy.", "The lowest plasmon is taken as the first energy at which ε₁ rises through zero with an ε₂ under 2, or under 5 if that zero is sharp. The strongest peak of energy loss can lie far higher. Over 8 eV ε₁ often grazes zero, so the plasmon can be many eV wide, and another zero could have counted. Its energy hasn't been tested against measurement.", "The remaining notes are on the crystal's structure and ground state.", "r²SCAN puts grey tin, the reference for Sn, about 0.1 eV per atom too far below white tin, the metal (against the real difference in Mehl et al., arXiv:2010.07168). So a metal's formation energy can be about 0.1 eV too high for each Sn atom, as our fit to measured intermetallics also finds, with a wide scatter. That changes its energy above the hull only where elemental Sn is a competing phase."], "values": {"unscreened_plasma_energy_of_free_electrons_eV": 4.45, "least_unscreened_plasma_energy_over_polarisations_eV": 1.57, "polarisation_of_plasmon_and_onset": "along a", "lowest_plasmon_eV": 12.42, "interband_onset_eV": null, "reflectance_percent": {"450 nm": 54, "550 nm": 60, "633 nm": 64, "650 nm": 64}, "permittivity_at_633_nm": {"ε1": -3.9, "ε2": 19}, "interband_ε2": {"0.5 eV": 44, "0.75 eV": 44, "1 eV": 35, "1.25 eV": 26, "1.5 eV": 22, "2 eV": 18, "3 eV": 13, "5 eV": 5.5}, "plasmonic_quality_−ε1/ε2_at_633_nm": 0.2, "colour_CIELAB": {"L*": 82, "a*": 0, "b*": 6, "C*": 6}, "sunlight_absorbed_by_an_opaque_piece_percent": 36, "daylight_through_a_10_nm_film_percent": 26, "width_of_hyperbolic_range_eV": 0.0, "absorption_of_a_small_sphere_in_water_um2_per_um3": {"400 to 700 nm": 20, "700 to 1350 nm": 3.8}, "mean_interband_ε2_from_800_to_2500_nm": 33}, "structure": {"cell": {"a": 4.618, "b": 4.532, "c": 25.224}, "sites": [["Sr", "2a", 0, 0, 0], ["Sr", "2a", 0, 0, 0.3351], ["Au", "2b", 0.5, 0, 0.552], ["Sn", "2a", 0, 0, 0.6153], ["Sn", "2a", 0, 0, 0.7295], ["Sn", "2b", 0.5, 0, 0.1163], ["Sn", "2b", 0.5, 0, 0.2304], ["Sn", "2b", 0.5, 0, 0.4462], ["Sn", "2b", 0.5, 0, 0.8784]], "relaxed_in": "r²SCAN", "starting_structure": "a calculated one from the Alexandria database"}, "ground_state": {"method": "r²SCAN", "program": "dft", "energy_above_hull_meV_per_atom": 53, "magnetic_order": "none"}, "notes_on_the_results": {"notes": ["The free electrons' plasma energy is 4.45 eV (5.5 along a, 5.1 along b and 1.6 along c). The plasmon is given for light polarised along a, where the crystal conducts best. With the transitions between bands, the lowest plasmon lies at 12.42 eV, where that polarisation's ε₁ rises through zero and ε₂, with the free electrons' part, is 0.42.", "For light polarised along a, the ε₂ of the transitions between bands is already over 1 at 0.3 eV, the lowest energy that is looked at, so no onset is given. A clear window, in which it stays under 1 just above the plasmon, is looked for only where the plasmon lies under 5 eV.", "At 633 nm, by axis, ε is −11 + 9.7i along a, −9.6 + 18i along b and 9.5 + 30i along c. Depending on the polarisation, it reflects 71% along a, 64% along b and 56% along c, a contrast of 15 points.", "The absorption of a small sphere of it in water has no strong, clear peak between 0.5 and 5 eV, but rises to 91 μm² per μm³ by 5 eV. The sphere's plasmon needs ε₁ near −3.5 and a small ε₂.", "From 0.3 eV, the lowest energy that is looked at, to 2.42 eV, ε₁ is negative for one polarisation and positive for another, and that is the widest of several such stretches. But to count as hyperbolic it has to be larger in size than ε₂ in both, and no such range is 0.05 eV wide. Within that stretch it comes nearest at 1.14 eV, where ε is −34 + 34i along a, −29 + 37i along b and 26 + 25i along c."]}, "run_times": {"this_property": ["r²SCAN single point with independent-particle optics (9 atoms, 240 k-points, 145 bands, k·p interpolation between the k-points): 2.6 min on 4 vCPUs (AMD EPYC)."]}}